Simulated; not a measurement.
{"material": "amorphous SiO₂/largely crystalline HfO₂ with an oxide layer of 75% Al and 25% V", "family": "dipole layers between amorphous silica and largely crystalline hafnia", "design": {"dopant": "V", "codopant": "Al", "share": 75}, "added_cations_1e14_per_cm2": {"Al": 5.44, "V": 1.81}, "method": "Learned potentials made this structure. NEP89 quenched the two films, and PET-MAD relaxed them, and then, with every mass set to 25 u, melted the middle of the stack at 5000 K, held it at 3200 K for 4.5 ps, cooled it to 1400 K in 9 ps and then to 100 K, and relaxed it. r²SCAN at 500 eV (PAW, Γ point, dipole correction) then relaxed it for up to 12 steps, towards 0.12 eV/Å. Atoms tagged 0 stayed where the potentials put them, and those tagged 2 moved as one body. The undoped stacks' and crystalline oxides' values were calculated beforehand in the DFT code, with the same PAW files. A threshold shift is the vacuum step of a blank, which is the same stack with a layer of HfO₂, less this stack's.", "check_against_measurements": "This method missed its check: for six elements, differences between mean shifts were 0.32 V off, where 0.25 was allowed and predicting no change gives 0.44. That supports a large change's direction, and not its size. The other quantities are unchecked. Measured with Al alone, in other stacks: +40 mV for each 10¹⁴/cm² (Suarez-Segovia et al., IEEE Electron Device Letters), and +0.12 V for 0.56 nm of its oxide (Zheng et al., IEEE Transactions on Electron Devices, 2022). No measured shift was compared for V.", "limits": "There is no silicon channel, gate metal or fixed charge, and the layer was put at the interface by hand. The potentials have no explicit long-range electrostatics. PET-MAD's energies favour large dipoles more than r²SCAN's do, so it probably exaggerates differences between layers. The slab's free faces can set its gap. The melt's height is fixed by an assumed volume for each oxide, which the added thickness mostly repeats.", "note": "This is one small glass. Its step scatters from glass to glass by 0.6 to 1.2 V, depending on the layer, so only the mean of many is a prediction. A state's shares are as the DFT code divides it among the atoms, and another division would give other shares.", "zero_of_the_shifts": "The blank only adds HfO₂ to HfO₂, which should shift nothing, yet its vacuum step lies 0.26 ± 0.05 V from that of the stack with no layer, for an unknown cause. So the zero of these shifts is unsure by about that much, and those from the blank were mostly more negative than the measured ones.", "threshold_shift_of_all_cells_V": {"mean": 0.284, "standard_error": 0.077, "cells": 127, "mean_from_the_stack_with_no_layer": 0.555}, "r2SCAN": {"vacuum_step_hafnia_less_silica_eV": -2.797, "slab_gap_eV": 1.585, "highest_filled_state_shares": {"O": 0.96, "Si": 0.03, "Hf": 0.0, "Al": 0.01, "V": 0.0}, "lowest_empty_state_shares": {"O": 0.25, "Si": 0.0, "Hf": 0.02, "Al": 0.02, "V": 0.71}, "threshold_shift_V": 1.507, "largest_force_left_eV_per_angstrom": 0.114, "dopants": {"Al": {"effective_coordination_number": 3.78, "oxygen_bond_angstrom": 1.752, "share_of_its_oxygens_on_Si": 0.5, "share_of_its_oxygens_on_Hf": 0.41}, "V": {"effective_coordination_number": 3.82, "oxygen_bond_angstrom": 1.712, "share_of_its_oxygens_on_Si": 0.0, "share_of_its_oxygens_on_Hf": 0.75}}, "Si_O_Si_bridges": 42, "oxygens_on_one_Si": 12, "O_O_bonds": 0}, "structure_from_the_learned_potentials": {"cell_angstrom": [10.5, 10.5, 29.0], "elements": "O O O Si O Si Si Si Si O O O Si O O Si O O Si O Si O O Si O Si O Si O Si O O O O O Si O O Si O Si O O O O O O Si O O O O O O O Si O Si Si Si Si O Si O O O O O Si O O O O Hf O Hf Hf O O O O O O O O O Hf Hf O O O Hf O Hf O O O O Hf O Hf O O O Hf O Hf Hf O O O O Hf Hf Hf O Hf Hf O Hf O O O Hf Hf Hf O O O Hf O Hf O O O O O O O O Hf O O O O O Al O Al O Al O O V O O V Al Al Al O O O O O O", "tags": "1010011110010111110000110000100011111101010100100001000111101011010101002212212212222111212111222221221121112122122111121111221212211121211112221111111111111111111111", "positions_angstrom": [[2.653, 4.8, 10.443], [8.64, 5.703, 7.67], [1.968, 9.731, 9.26], [5.654, 4.928, 6.86], [6.681, 10.021, 8.969], [6.206, 1.054, 9.248], [8.095, 3.678, 14.31], [2.289, 7.263, 12.35], [1.484, 4.723, 9.347], [6.353, 4.644, 8.306], [8.553, 8.902, 7.552], [1.201, 3.171, 12.213], [1.719, 0.686, 8.651], [6.078, 1.734, 12.872], [6.651, 6.184, 11.511], [8.642, 0.798, 10.835], [5.028, 1.395, 10.33], [9.733, 1.855, 11.274], [2.967, 1.622, 6.082], [2.766, 3.223, 5.771], [8.082, 9.222, 9.049], [2.188, 3.916, 8.14], [7.885, 7.961, 10.061], [0.565, 2.606, 10.86], [8.873, 7.211, 5.523], [7.969, 4.474, 8.517], [9.904, 9.843, 5.511], [2.728, 4.519, 6.724], [7.982, 4.244, 12.775], [0.227, 0.651, 6.052], [0.451, 7.987, 6.892], [4.494, 1.259, 5.588], [5.788, 3.797, 11.264], [9.17, 10.194, 9.767], [8.122, 4.508, 10.118], [2.734, 8.354, 9.542], [1.495, 1.628, 9.939], [6.114, 8.768, 11.89], [8.563, 2.838, 6.129], [1.762, 0.602, 12.989], [8.208, 5.837, 6.099], [7.493, 1.67, 10.042], [2.876, 1.287, 7.676], [3.495, 1.404, 14.794], [8.455, 3.114, 7.742], [5.592, 3.574, 5.995], [2.31, 5.751, 12.916], [9.53, 8.482, 6.338], [0.432, 0.506, 7.667], [6.58, 5.996, 6.052], [1.726, 0.815, 5.389], [2.018, 7.494, 10.735], [4.114, 5.325, 6.986], [0.811, 6.047, 8.678], [7.326, 1.817, 5.713], [7.258, 7.674, 11.542], [4.168, 10.452, 12.504], [3.261, 1.128, 13.207], [4.535, 9.028, 11.788], [1.43, 6.865, 7.426], [5.252, 2.332, 11.661], [1.761, 5.754, 6.275], [7.165, 4.656, 11.435], [0.227, 3.867, 9.887], [8.563, 4.352, 5.443], [3.756, 7.908, 12.652], [5.712, 1.647, 7.827], [4.157, 8.819, 10.203], [5.797, 2.002, 6.256], [3.703, 2.563, 12.349], [2.737, 7.598, 8.057], [9.898, 2.016, 5.748], [8.235, 3.021, 21.797], [9.709, 10.02, 23.182], [3.876, 6.399, 17.894], [9.711, 3.02, 23.182], [1.872, 8.27, 22.079], [6.896, 8.238, 19.937], [0.505, 4.768, 23.549], [2.985, 6.52, 21.794], [8.347, 2.078, 14.377], [5.706, 6.522, 21.6], [8.564, 1.271, 23.61], [3.312, 4.77, 23.608], [8.233, 6.523, 21.798], [9.344, 6.39, 17.958], [5.708, 2.871, 19.468], [5.34, 6.466, 19.441], [0.504, 8.271, 23.552], [1.279, 7.367, 17.73], [5.705, 10.02, 21.601], [5.755, 10.085, 19.471], [6.903, 4.679, 20.013], [0.242, 6.643, 19.483], [0.458, 3.019, 21.594], [5.753, 1.27, 23.557], [2.987, 3.02, 21.793], [8.564, 8.272, 23.611], [4.459, 3.019, 23.184], [1.709, 10.127, 15.59], [7.122, 1.271, 22.086], [3.311, 1.271, 23.607], [1.345, 4.955, 16.402], [2.008, 2.788, 18.017], [7.124, 4.771, 22.084], [5.727, 1.294, 16.248], [8.028, 8.027, 18.158], [8.642, 8.506, 14.518], [0.456, 10.019, 21.595], [6.8, 6.352, 18.121], [0.456, 6.521, 21.595], [8.565, 4.773, 23.609], [3.25, 8.365, 17.547], [7.12, 8.272, 22.087], [1.874, 4.768, 22.079], [6.876, 1.264, 20.025], [3.671, 1.138, 16.778], [0.767, 9.914, 19.342], [1.688, 4.919, 19.61], [4.456, 10.02, 23.185], [1.676, 8.205, 20.003], [4.411, 4.492, 19.451], [1.107, 1.288, 19.982], [3.067, 4.491, 17.916], [1.873, 1.271, 22.078], [9.709, 6.521, 23.182], [10.238, 0.028, 17.52], [5.753, 4.77, 23.554], [9.994, 10.072, 14.528], [4.456, 6.519, 23.184], [5.708, 3.019, 21.6], [8.248, 4.753, 18.464], [7.172, 10.026, 14.685], [2.396, 10.118, 18.098], [3.311, 8.27, 23.606], [4.501, 8.437, 19.178], [0.504, 1.271, 23.549], [4.62, 1.206, 18.783], [9.691, 8.505, 19.316], [9.666, 4.804, 19.903], [0.545, 3.181, 19.399], [2.984, 10.02, 21.794], [8.233, 10.021, 21.798], [5.752, 8.27, 23.559], [0.558, 2.06, 15.75], [8.179, 0.073, 12.185], [2.52, 4.247, 12.065], [6.945, 9.832, 17.852], [0.009, 3.697, 16.183], [9.326, 4.363, 15.14], [6.264, 10.104, 16.208], [10.301, 7.392, 15.336], [6.7, 3.994, 15.1], [0.249, 0.419, 15.961], [8.282, 7.699, 12.807], [6.855, 3.303, 17.851], [1.146, 6.744, 16.09], [7.42, 0.882, 13.522], [5.997, 3.03, 16.307], [1.159, 9.734, 13.797], [4.52, 9.633, 16.552], [2.573, 7.461, 15.637], [7.744, 8.062, 16.18], [9.773, 3.413, 17.796], [4.299, 3.277, 16.869], [1.192, 8.187, 13.12]]}, "structure_after_r2SCAN": {"cell_angstrom": [10.5, 10.5, 29.0], "elements": "O O O Si O Si Si Si Si O O O Si O O Si O O Si O Si O O Si O Si O Si O Si O O O O O Si O O Si O Si O O O O O O Si O O O O O O O Si O Si Si Si Si O Si O O O O O Si O O O O Hf O Hf Hf O O O O O O O O O Hf Hf O O O Hf O Hf O O O O Hf O Hf O O O Hf O Hf Hf O O O O Hf Hf Hf O Hf Hf O Hf O O O Hf Hf Hf O O O Hf O Hf O O O O O O O O Hf O O O O O Al O Al O Al O O V O O V Al Al Al O O O O O O", "tags": "1010011110010111110000110000100011111101010100100001000111101011010101002212212212222111212111222221221121112122122111121111221212211121211112221111111111111111111111", "positions_angstrom": [[2.645, 4.791, 10.437], [8.64, 5.703, 7.67], [1.973, 9.738, 9.281], [5.654, 4.928, 6.86], [6.681, 10.021, 8.969], [6.217, 1.05, 9.224], [8.028, 3.715, 14.196], [2.299, 7.236, 12.285], [1.478, 4.72, 9.336], [6.353, 4.644, 8.306], [8.553, 8.902, 7.552], [1.188, 3.17, 12.222], [1.719, 0.686, 8.651], [6.051, 1.776, 12.835], [6.528, 6.162, 11.409], [8.647, 0.804, 10.799], [5.034, 1.35, 10.306], [9.734, 1.846, 11.273], [2.967, 1.622, 6.082], [2.766, 3.223, 5.771], [8.082, 9.222, 9.049], [2.188, 3.916, 8.14], [7.845, 7.919, 9.98], [0.561, 2.606, 10.855], [8.873, 7.211, 5.523], [7.969, 4.474, 8.517], [9.904, 9.843, 5.511], [2.728, 4.519, 6.724], [7.936, 4.241, 12.666], [0.227, 0.651, 6.052], [0.451, 7.987, 6.892], [4.494, 1.259, 5.588], [5.744, 3.784, 11.176], [9.18, 10.171, 9.772], [8.132, 4.518, 10.107], [2.751, 8.36, 9.513], [1.498, 1.64, 9.936], [6.117, 8.735, 11.868], [8.563, 2.838, 6.129], [1.742, 0.562, 12.753], [8.208, 5.837, 6.099], [7.502, 1.681, 10.014], [2.876, 1.287, 7.676], [3.367, 1.424, 14.649], [8.455, 3.114, 7.742], [5.592, 3.574, 5.995], [2.308, 5.739, 12.909], [9.53, 8.482, 6.338], [0.432, 0.506, 7.667], [6.58, 5.996, 6.052], [1.726, 0.815, 5.389], [2.067, 7.453, 10.68], [4.114, 5.325, 6.986], [0.811, 6.047, 8.678], [7.326, 1.817, 5.713], [7.207, 7.618, 11.436], [4.191, 10.438, 12.473], [3.212, 1.11, 13.069], [4.54, 9.011, 11.752], [1.43, 6.865, 7.426], [5.232, 2.326, 11.597], [1.761, 5.754, 6.275], [7.102, 4.656, 11.348], [0.222, 3.872, 9.894], [8.563, 4.352, 5.443], [3.751, 7.901, 12.623], [5.712, 1.647, 7.827], [4.176, 8.824, 10.172], [5.797, 2.002, 6.256], [3.678, 2.55, 12.253], [2.737, 7.598, 8.057], [9.898, 2.016, 5.748], [8.196, 2.921, 21.487], [9.67, 9.92, 22.871], [3.865, 6.326, 17.604], [9.672, 2.92, 22.871], [1.833, 8.17, 21.768], [6.863, 8.144, 19.64], [0.466, 4.668, 23.239], [2.946, 6.42, 21.484], [8.262, 2.107, 14.347], [5.667, 6.422, 21.29], [8.525, 1.171, 23.3], [3.274, 4.67, 23.298], [8.194, 6.423, 21.488], [9.316, 6.281, 17.67], [5.676, 2.788, 19.166], [5.317, 6.378, 19.139], [0.465, 8.171, 23.242], [1.253, 7.248, 17.433], [5.666, 9.92, 21.29], [5.727, 9.991, 19.171], [6.883, 4.579, 19.712], [0.208, 6.545, 19.171], [0.419, 2.919, 21.283], [5.714, 1.17, 23.247], [2.948, 2.92, 21.483], [8.525, 8.172, 23.3], [4.42, 2.919, 22.874], [1.621, 10.106, 15.374], [7.083, 1.171, 21.775], [3.272, 1.171, 23.297], [1.351, 4.876, 16.122], [2.031, 2.666, 17.728], [7.085, 4.671, 21.774], [5.635, 1.252, 16.009], [7.991, 7.917, 17.842], [8.611, 8.494, 14.273], [0.417, 9.919, 21.284], [6.769, 6.247, 17.828], [0.417, 6.42, 21.285], [8.526, 4.673, 23.299], [3.201, 8.292, 17.292], [7.081, 8.171, 21.777], [1.835, 4.668, 21.768], [6.85, 1.17, 19.721], [3.564, 1.122, 16.606], [0.698, 9.824, 19.045], [1.656, 4.82, 19.301], [4.417, 9.92, 22.874], [1.629, 8.109, 19.692], [4.382, 4.418, 19.175], [1.068, 1.192, 19.682], [3.038, 4.444, 17.632], [1.834, 1.17, 21.767], [9.67, 6.42, 22.871], [10.156, 0.012, 17.268], [5.714, 4.669, 23.244], [9.939, 10.092, 14.271], [4.418, 6.419, 22.874], [5.669, 2.919, 21.289], [8.232, 4.647, 18.159], [7.138, 9.99, 14.529], [2.328, 10.036, 17.845], [3.272, 8.17, 23.296], [4.461, 8.35, 18.914], [0.465, 1.171, 23.239], [4.567, 1.119, 18.559], [9.652, 8.396, 19.0], [9.633, 4.688, 19.612], [0.53, 3.072, 19.089], [2.945, 9.92, 21.484], [8.194, 9.921, 21.487], [5.713, 8.17, 23.249], [0.516, 2.043, 15.435], [8.151, 0.07, 12.136], [2.511, 4.235, 12.044], [6.89, 9.721, 17.547], [-0.003, 3.662, 15.9], [9.263, 4.421, 14.99], [6.144, 10.084, 15.967], [10.3, 7.405, 15.102], [6.63, 4.068, 14.949], [0.172, 0.42, 15.707], [8.302, 7.575, 12.63], [6.86, 3.175, 17.579], [1.143, 6.676, 15.77], [7.389, 0.898, 13.444], [5.959, 2.965, 16.051], [1.111, 9.724, 13.577], [4.438, 9.592, 16.325], [2.567, 7.433, 15.375], [7.76, 7.9, 15.89], [9.778, 3.314, 17.503], [4.296, 3.235, 16.662], [1.15, 8.158, 12.973]]}, "run_times": ["melt and quench of 2 cells with the learned potential PET-MAD, 64 runs (166 atoms): 2,394 to 5,449 s each on 4 vCPUs (AMD EPYC, Intel Xeon).", "r²SCAN relaxation, 128 runs (166 atoms): 111 to 646 s each on 16 vCPUs (AMD EPYC, Intel Xeon).", "HSE06 single point, 4 runs (166 atoms): 408 to 1,117 s each on 16 vCPUs (AMD EPYC, Intel Xeon)."]}